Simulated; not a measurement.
{"formula": "Sr7Zr(BO3)6", "space_group": "R-3", "property": "point defect", "of": {"defect": "interstitial H"}, "method": {"name": "HSE06 supercell at one k-point, with the atoms held where r²SCAN left them after a search in PBEsol, and corrected for its size", "program": "VASP 6.6.1, with our DFT code for the band gap and the permittivities, and pydefect 0.10.1 for the correction", "known_error": "Hydrogen's levels were 0.09 eV from measured ones on average in eight semiconductors, though in wide gaps it came out deep where a shallow state is also seen."}, "notes": ["Charges from +1 to −1 were calculated, in a supercell of 64 atoms whose images lie 9.6 Å apart. There, at one mean-value k-point, away from Γ, VASP relaxed ten defect structures with PBEsol, and then, with r²SCAN, the best at each charge that the defect held. A relaxation stops, often at its first step in the second functional, once it is predicted to gain under 4 meV more in the first or 8 meV in the second, and that gain is counted. One that runs out of steps may have up to 50 meV left. The size correction (after Kumagai and Oba) uses a static permittivity of 10.5 to 11.0 by axis.", "Only its likeliest places were calculated, so a lower one may have been missed. Only the nearest neighbours are listed, so longer bonds may be left out.", "The remaining notes are on the crystal's structure and ground state.", "The gap in r²SCAN is typically 20 to 30% too narrow, by our tests."], "caution": "Some of these results are doubtful; see the notes after them.", "values": {"host_band_gap_eV": 5.86, "stable_charges": [1, -1], "transition_levels": [{"charges": "+1/-1", "above_valence_band_eV": 3.57, "below_conduction_band_eV": 2.29}]}, "structure": {"cell": {"a": 12.511, "c": 9.448}, "sites": [["Sr", "3a", 0, 0, 0], ["Sr", "18f", 0.0415, 0.4618, 0.3177], ["Zr", "3b", 0, 0, 0.5], ["B", "18f", 0.055, 0.1997, 0.2426], ["O", "18f", 0.0093, 0.7441, 0.7973], ["O", "18f", 0.0423, 0.1575, 0.3837], ["O", "18f", 0.0501, 0.8678, 0.1564]], "relaxed_in": "r²SCAN", "starting_structure": "a calculated one from the Materials Cloud three-dimensional crystals database, as copied in the data set Massive Atomic Diversity"}, "ground_state": {"method": "r²SCAN", "program": "our DFT code", "energy_above_hull_meV_per_atom": 0, "magnetic_order": "none"}, "notes_on_the_results": {"notes": ["VASP then ran HSE06 on three of the defect's structures and on the perfect cell, with the atoms held. Those are the states that were stable in r²SCAN or might become so, and the hybrid hasn't tested any other charge. The valence-band top is the perfect cell's highest level, moved by r²SCAN's step from its k-point to the true top, and the gap of 5.9 eV is HSE06's by our DFT code.", "As the Fermi level rises through the gap, the defect's charge goes from +1 to −1. (+1/−1) lies 3.57 eV above the valence-band top and 2.29 eV below the conduction-band bottom. It takes more than one electron at once (negative U), and there the charge 0 lies 1.54 eV higher.", "Counting from the valence-band top, the study from r²SCAN's energies, in the same gap, has (+1/−1) at 3.51 eV.", "At a charge of +1, it has 2 O at 1.20 to 1.29 Å, and one O atom has moved 0.7 Å towards it. At a charge of −1, it has 1 B at 1.31 Å.", "HSE06 often makes so wide a gap too narrow, by a few tenths of an eV or, in the widest, by over 2 eV, so levels may lie further from one edge or both than is given, and one just inside the true gap may be missed."]}, "run_times": {"this_property": ["Our DFT code, r²SCAN single point (32 atoms, 3×3×3 k-mesh): 14 s on 4 vCPUs (AMD EPYC).", "Our DFT code, HSE06 single point with band energies (32 atoms, 3×3×3 k-mesh, bands at 1 k-point): 97 s on 16 vCPUs (AMD EPYC).", "Our DFT code, r²SCAN single point with band energies (32 atoms, 54 k-points, bands at 4 k-points): 9 s on 16 vCPUs (AMD EPYC).", "Our DFT code, r²SCAN DFPT Γ-point phonons, permittivity and Born charges with their ground state (32 atoms, 3×3×3 k-mesh, further k-points of its own for the field's response): 60 s on 16 vCPUs (AMD EPYC).", "pydefect, finite-size charge corrections, 13 runs: 2 to 3 s each on 4 vCPUs, summing to 28 s.", "Its runs, timed or not, include those on the perfect crystal, and the semilocal search for the defect's structures."]}}